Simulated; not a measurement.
{"formula": "MgIrO4", "space_group": "P2_1/c", "property": "effective masses", "method": {"name": "HSE06 without spin–orbit coupling or phonons, as the bare bands' conductivity masses, averaged over each edge's carriers at 300 K", "program": "dft"}, "notes": ["Holes at 300 K, from the DFT code's levels in HSE06, without spin–orbit coupling, which isn't set up here for magnets. The sums are on a k-mesh of 10,200 points, which is filled where there are carriers. HSE06's levels were found at 1,586 distinct points, and give a gap of 0.85 eV.", "Spin–orbit coupling on its heavy atoms can change the masses markedly.", "The remaining notes are on the crystal's structure and ground state.", "Without a U, r²SCAN can turn an insulating oxide or halide with moments into a metal.", "The magnetic orders were compared without spin–orbit coupling, which is strong on Ir, and can change which is lowest.", "r²SCAN can give a metal moments that are too large, or that the real one lacks, and can choose the wrong order."], "caution": "Some of these results are doubtful; see the notes after them.", "structure": {"cell": {"a": 5.598, "b": 4.62, "c": 5.443, "beta": 112.76}, "sites": [["Mg", "2a", 0, 0, 0], ["Ir", "2d", 0.5, 0, 0.5], ["O", "4e", 0.1793, 0.1867, 0.3731], ["O", "4e", 0.3561, 0.7096, 0.664]], "relaxed_in": "r²SCAN", "starting_structure": "a calculated one from the Open Quantum Materials Database"}, "values": {"electron_mass_mₑ": 0.88, "electron_mass_in_the_lightest_direction_mₑ": 0.52, "electron_mass_in_the_heaviest_direction_mₑ": 11, "electron_density_of_states_mass_mₑ": 2.0, "effective_density_of_conduction_states_at_300_K_per_cm3": 7.2e+19, "hole_mass_mₑ": 1.5, "hole_mass_in_the_lightest_direction_mₑ": 0.93, "hole_mass_in_the_heaviest_direction_mₑ": 8.8, "hole_density_of_states_mass_mₑ": 3.2, "effective_density_of_valence_states_at_300_K_per_cm3": 1.5e+20}, "ground_state": {"method": "r²SCAN", "program": "dft", "energy_above_hull_meV_per_atom": 53, "magnetic_order": "antiferromagnetic"}, "notes_on_the_results": {"notes": ["Electrons at 300 K, from the DFT code's levels in HSE06, without spin–orbit coupling, which isn't set up here for magnets. The sums are on a k-mesh of 4,224 points, which is filled where there are carriers. HSE06's levels were found at 300 distinct points, and give a gap of 0.85 eV.", "Over all their valleys, the conductivity mass is 0.52 mₑ along b, 0.73 along c and 10.6 normal to the bc plane, with a harmonic mean of 0.88. The density-of-states mass is 2.03 mₑ, and so the complexity factor is 3.5, which is that mass over the conductivity mass's harmonic mean in all three directions, both unrounded, to the power 3/2. Somewhere among the calculated states within 0.1 eV of the edge, the band meets the next of its spin.", "The magnetic cell is twice as large as the crystal's primitive cell. That folds the bands, so the next band can be the same one, brought from another wavevector.", "In these bands the largest site moment is 0.99 μB, against r²SCAN's 0.76 μB. The masses are averaged over any magnetic domains, with the moments held in their order, which a real crystal may have lost at 300 K.", "Over all their valleys, the conductivity mass is 0.93 mₑ along b, 1.20 along c and 8.83 normal to the bc plane, with a harmonic mean of 1.49. The density-of-states mass is 3.25 mₑ, and so the complexity factor is 3.2, which is that mass over the conductivity mass's harmonic mean in all three directions, both unrounded, to the power 3/2. Somewhere among the calculated states within 0.1 eV of the edge, the band meets the next of its spin.", "HSE06 can hold up moments and open a false gap in a compound of a 4d or 5d metal that is really a metal, as many ruthenates and molybdates are.", "The remaining notes are on the crystal's structure and ground state.", "Spin–orbit coupling takes the ground state's density of states at the Fermi level from 0.10 to 0.13 per eV per atom."], "on_the_method": {"known_error": "We have no test on magnets or on so narrow a gap, and in our tests on 15 crystals without moments and with gaps over 1 eV, HSE06's electron masses were typically 10% from the measured ones, while holes' are less sure."}}, "run_times": {"this_property": ["HSE06 single point with band energies, 249 runs (24 atoms, 64 k-points, spin-polarised): from 71 s to 3.3 min (both of those: bands at 8 k-points) on 16 vCPUs, summing to 7.1 h.", "PBEsol+U single point, 5 runs (24 atoms, 12 k-points, spin-polarised): 6 to 12 s each on 4 vCPUs (AMD EPYC), summing to 49 s.", "PBEsol+U search for the lowest filling of the orbitals (24 atoms, 12 k-points, spin-polarised, light settings): 70 s on 4 vCPUs (AMD EPYC).", "HSE06 single point with band energies (24 atoms, 64 k-points, bands at 8 k-points, spin-polarised): 12 min on 16 vCPUs (AMD EPYC).", "Together these used 118 vCPU-hours."]}}